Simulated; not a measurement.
{"formula": "Ba2O(OH)2", "space_group": "C2/m", "property": "electric field gradients and quadrupole couplings", "method": {"name": "r²SCAN", "program": "dft", "known_error": "In our tests on 74 crystals, 83 quadrupole couplings of various elements lay typically 10% from the measured ones, and within 25% four times in five, though small ones can be far off."}, "notes": ["The gradients are for atoms at rest. Vzz is the tensor's principal value of largest size. A coupling is the size of eQVzz/h, for the isotope's tabulated quadrupole moment Q (Stone, IAEA, INDC(NDS)-0833, 2021). A site's number counts its element's sites in the structure's order.", "Our tests had no ²H. Where water or a CH₃, NH₃ or NH₄ group turns, a measured coupling is an average, and can be far smaller.", "The remaining notes are on the crystal's structure and ground state.", "The gap in r²SCAN is typically 20 to 30% too narrow, by our tests."], "values": {"sites": {"Ba": {"Vzz_1e21_V_per_m2": 11.2, "asymmetry": 0.53, "isotope": "137Ba", "quadrupole_coupling_size_MHz": 63.8, "highest_NQR_line_MHz": 33.4}, "O1": {"Vzz_1e21_V_per_m2": 3.0, "asymmetry": 0.01, "Vzz_axis": "at 30° to the line to its nearest atom, an H", "isotope": "17O", "quadrupole_coupling_size_MHz": 1.86, "highest_NQR_line_MHz": 0.558}, "O2": {"Vzz_1e21_V_per_m2": 9.51, "asymmetry": 0.03, "Vzz_axis": "towards a neighbouring H", "isotope": "17O", "quadrupole_coupling_size_MHz": 5.89, "highest_NQR_line_MHz": 1.77}, "H": {"Vzz_1e21_V_per_m2": 2.89, "asymmetry": 0.03, "isotope": "2H", "quadrupole_coupling_size_MHz": 0.2, "highest_NQR_line_MHz": 0.151}}}, "structure": {"cell": {"a": 13.469, "b": 3.735, "c": 4.303, "beta": 97.49}, "sites": [["Ba", "4i", 0.3667, 0, 0.7886], ["O", "2a", 0, 0, 0], ["O", "4i", 0.1669, 0, 0.7055], ["H", "4i", 0.0976, 0, 0.762]], "relaxed_in": "r²SCAN", "starting_structure": "a calculated one from the Alexandria database"}, "ground_state": {"method": "r²SCAN", "program": "dft", "energy_above_hull_meV_per_atom": 19, "magnetic_order": "none"}, "notes_on_the_results": {"notes": ["By Löwdin's projections, O1's p orbital along the axis of Vzz holds 1.65 electrons, and the two across it 1.69 each on average; O2's p orbital along the axis of Vzz holds 1.51 electrons, and the two across it 1.77 each on average. These counts move charge from anions to cations, so they compare only between sites with like neighbours, and to about 0.03 electron. In our tests such counts followed large changes of a gradient, but not always those of about 10%."]}, "run_times": {"this_property": ["r²SCAN single point with electric field gradients (7 atoms, 405 k-points): 12 s on 4 vCPUs (Intel Xeon).", "r²SCAN single point (7 atoms, 405 k-points): 22 s on 4 vCPUs (Intel Xeon).", "Together these used 2.3 vCPU-minutes."]}}